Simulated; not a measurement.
{"formula": "CaYIr6B4", "space_group": "Pmmm", "property": "magnetic ground state among collinear orders", "method": {"name": "r²SCAN", "program": "dft", "known_error": "On metals with no moment on V to Ni or in an f shell in our tests, it told rightly whether a magnet has a net moment or is an antiferromagnet in 4 of 7, gave moments to 7 of 18 that have no magnetic order, and made weak magnets' moments several times too large. Its competing phases and elements may have used one too. Put on one zero, their energies agreed within 0.13 meV per atom in nine of ten, but about one magnetic run in fifty ended in another state."}, "notes": ["The moments are spins alone, and a site's is that within a sphere whose radius is about 0.4 of its atom's shortest bond.", "The values with spin–orbit coupling rest on a further run, with no atom moved and the spins started along c. All the others leave it out.", "The polarisation is averaged over about 0.1 eV."], "caution": "Some of these results are doubtful; see the notes after them.", "values": {"magnetic_order": "ferromagnetic", "kind_of_order_is_decided_in_this_method": false, "net_moment_μB_per_formula_unit": 0.17, "magnetisation_T": 0.013, "site_moments_μB": {"Y": 0.11}, "spin_polarisation_at_fermi_level_percent": 7, "with_spin_orbit": {"net_spin_moment_μB_per_formula_unit": 0.11}, "without_it_on_the_same_k_points": {"net_spin_moment_μB_per_formula_unit": 0.11}, "list_of_orders": [{"order": "parallel spins", "energy_meV_per_magnetic_atom": 0}, {"order": "no moments", "energy_meV_per_magnetic_atom": 6.0}]}, "structure": {"cell": {"a": 2.937, "b": 5.6, "c": 9.693}, "sites": [["Ca", "1a", 0, 0, 0], ["Y", "1g", 0, 0.5, 0.5], ["Ir", "1d", 0.5, 0, 0.5], ["Ir", "1f", 0.5, 0.5, 0], ["Ir", "4v", 0.5, 0.2527, 0.2532], ["B", "2q", 0, 0, 0.3316], ["B", "2r", 0, 0.5, 0.1653]], "relaxed_in": "r²SCAN", "starting_structure": "a calculated one, made by putting other elements into a structure from the Materials Project or the Crystallography Open Database and relaxing it with the learned potential PET-OMat"}, "ground_state": {"method": "r²SCAN", "program": "dft", "energy_above_hull_meV_per_atom": 19}, "notes_on_the_results": {"notes": ["By their coarse meshes of k-points, the list's energies can be several meV off.", "The magnetic order is undecided, since no order with opposed spins was tried. The values are for parallel spins. DFT often gives a metal weak moments that the real one lacks, so this one's may not be real.", "This is the lowest state found from two collinear starts. The list's distances and energies, per Y, are from rougher runs with fewer k-points, on the structure relaxed from parallel spins. With the two compared states relaxed and with the full k-points, the best other state lies 10.4 meV per Y higher."]}}